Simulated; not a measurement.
{"formula": "SrCu2O3", "space_group": "Cmmm", "property": "surface energy and band edges", "of": {"face": "(0 0 1)", "termination": "half a plane of Sr, with Cu2O3 at 1.75 Å beneath it as cut"}, "method": {"name": "r²SCAN on a slab, with HSE06 for the band edges that are marked so", "program": "dft", "known_error": "Magnets with a gap are untested, and on ten faces of other crystals ionisation energies were on average 0.8 eV too low in r²SCAN and 0.4 eV off in HSE06, and up to 1.7 and 1.1 too low."}, "notes": ["Those differ slightly, which adds to the error of any difference between the runs, and can by itself fail a check.", "The slab was started in the crystal's magnetic order, and no other was tried at the face.", "The moments are sizes, for each element's outermost atoms, however deep those lie. Each is within a sphere whose radius is about 0.4 of its atom's shortest bond, so a change in that bond at the face changes the value by that alone.", "The cut leaves half of one plane on each side, and a face that ends in a whole plane can have very different values.", "The cut breaks 17.7 Sr–O (2.63 Å) bonds per nm², for the two new faces together.", "The slab's atoms weren't shaken in DFT, so any distortion that orders the orbitals at the face may have been missed. In our tests with a U on six faces whose ions have a choice of orbitals, shaking lowered two surface energies, by 12 and 23%.", "The slab is bare and stoichiometric. A learned potential (PET-OMat) chose its cut and starting positions, from which r²SCAN relaxed it, with its middle held. A reconstruction may have been missed.", "The remaining notes are on the crystal's structure and ground state.", "The measured crystal that matches it was made under high pressure, and may be only metastable at normal pressure.", "r²SCAN can choose the wrong magnetic order, or give one to a crystal that really has none."], "caution": "The crystal's structure or ground state is in some doubt; see the notes after the results.", "structure": {"cell": {"a": 3.92, "b": 11.526, "c": 3.504}, "sites": [["Sr", "2a", 0, 0, 0], ["Cu", "4j", 0, 0.3347, 0.5], ["O", "2c", 0.5, 0, 0.5], ["O", "4j", 0, 0.1703, 0.5]], "relaxed_in": "r²SCAN", "starting_structure": "a measured one from the Crystallography Open Database", "slab": {"atoms": 60, "thickness_A": 17.5, "surface_cell": {"a": 6.09, "b": 7.84, "gamma": 108.8}}}, "values": {"surface_energy_J_per_m2": 0.84, "ionisation_energy_eV": 1.98, "electron_affinity_eV": 0.95, "ionisation_energy_hse06_eV": 2.68, "electron_affinity_hse06_eV": -0.28, "gap_at_face_eV": 1.02, "tensile_surface_stress_averaged_over_directions_N_per_m": -0.3, "outer_atoms_move_out_from_slab_middle_A": {"Sr": -0.27}, "moment_within_spheres_of_topmost_atoms_μB": {"Cu": 0.51}, "their_moment_within_spheres_in_the_crystal_μB": {"Cu": 0.51}}, "ground_state": {"method": "r²SCAN", "program": "dft", "energy_above_hull_meV_per_atom": 8, "magnetic_order": "antiferromagnetic"}, "notes_on_the_results": {"notes": ["The remaining notes are on the crystal's structure and ground state.", "Without a U, the gap in r²SCAN of a compound with moments on an open d shell can be several times too narrow."]}, "run_times": {"this_property": ["The learned potential PET-OMat, first guess at the structure, which DFT may not use (12 atoms): 11 s on 4 vCPUs (AMD EPYC).", "The learned potential PET-OMat, screening and relaxations of candidate slabs, 3 runs (at most 96 atoms): from 56 s (1 face) to 6.7 min (14 faces) on 16 vCPUs (AMD EPYC), summing to 9.2 min.", "r²SCAN relaxation in a fixed cell, 8 runs (spin-polarised, cell with vacuum): from 33 s (36 atoms, 9 k-points, 6 steps) to 11 min (144 atoms, 5 k-points, 12 steps) on 16 vCPUs (AMD EPYC), summing to 21 min.", "r²SCAN single point, 11 runs (spin-polarised): from 8 s (12 atoms, 210 k-points) to 3.8 min (144 atoms, 12 k-points, cell with vacuum) on 16 vCPUs (AMD EPYC), summing to 13 min.", "r²SCAN single point, 2 runs (spin-polarised): 13 s (12 atoms, 84 k-points) and 45 s (36 atoms, 4 k-points, cell with vacuum) on 4 vCPUs (AMD EPYC).", "r²SCAN single point (144 atoms, 33 k-points, spin-polarised, cell with vacuum): 13 min on 32 vCPUs (Intel Xeon).", "r²SCAN single point with band energies, 3 runs (spin-polarised, cell with vacuum): from 94 s (60 atoms, 12 k-points, bands at 20 k-points) to 9.0 min (144 atoms, 12 k-points, bands at 14 k-points) on 16 vCPUs (AMD EPYC), summing to 12 min.", "r²SCAN single point with band energies (12 atoms, 45 k-points, bands at 1 k-point, spin-polarised): 5 s on 4 vCPUs (AMD EPYC).", "HSE06 single point with band energies (12 atoms, 45 k-points, bands at 6 k-points, spin-polarised): 33 s on 16 vCPUs (AMD EPYC).", "HSE06 single point, 2 runs (36 atoms, spin-polarised, cell with vacuum): 24 min (4 k-points) and 41 min (12 k-points) on 16 vCPUs (AMD EPYC).", "HSE06 single point (96 atoms, 4 k-points, spin-polarised, cell with vacuum): 4.5 h on 32 vCPUs (Intel Xeon).", "r²SCAN single point, 2 runs (96 atoms, spin-polarised, cell with vacuum): 5.7 min (4 k-points) and 84 min (12 k-points) on 16 vCPUs (AMD EPYC).", "r²SCAN relaxation in a fixed cell (144 atoms, 14 k-points, spin-polarised, cell with vacuum, 6 steps): 1.9 h on 32 vCPUs (AMD EPYC).", "HSE06 single point, out of memory (96 atoms, 4 k-points, spin-polarised, cell with vacuum): 58 s on 16 vCPUs (AMD EPYC).", "Together these used 269 vCPU-hours.", "These runs were for 4 cuts of its faces together."]}}